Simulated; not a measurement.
{"formula": "ZnAs2", "space_group": "I4_122", "property": "infrared spectrum", "method": {"name": "r²SCAN, from the harmonic vibrations at Γ and the Born charges", "program": "dft", "known_error": "In our tests of r²SCAN on 200 measured infrared and Raman lines of 41 crystals, half of the frequencies were within 1.6% and nine in ten within 7%, soft ones worst, but no intensity was compared with a measurement."}, "notes": ["Only a few kinds of bond are examined in naming a mode's motion, so it may also stretch others.", "The lines are at their harmonic, transverse frequencies. Stability away from Γ wasn't calculated. Intensities are areas, averaged over directions and for a mole of the formula as it's written. A relative one has the largest as 100, and is null where symmetry forbids the line. Brackets give the direction of the field that is absorbed. Only the main shares of the kinetic energy are given."], "structure": {"cell": {"a": 7.655, "c": 4.396}, "sites": [["Zn", "4a", 0, 0, 0], ["As", "8f", 0.4504, 0.25, 0.125]], "relaxed_in": "r²SCAN", "starting_structure": "a calculated one from the Alexandria database"}, "values": {"infrared_active_lines": 6, "strongest_line_cm-1": 194, "its_intensity_km_per_mol": 182, "total_intensity_km_per_mol": 487, "highest_polar_longitudinal_frequency_cm-1": 250, "lines": [{"frequency_cm-1": 74, "symmetry": "E (⊥ c)", "relative_intensity": 20, "raman_active": true, "kinetic_energy": "Zn 67%, As 33%"}, {"frequency_cm-1": 103, "symmetry": "A2 (∥ c)", "relative_intensity": 10, "raman_active": false, "kinetic_energy": "As 76%, Zn 24%"}, {"frequency_cm-1": 128, "symmetry": "B1", "relative_intensity": null, "raman_active": true, "kinetic_energy": "As 85%, Zn 15%"}, {"frequency_cm-1": 145, "symmetry": "E (⊥ c)", "relative_intensity": 52, "raman_active": true, "kinetic_energy": "Zn 84%, As 16%"}, {"frequency_cm-1": 155, "symmetry": "B1", "relative_intensity": null, "raman_active": true, "kinetic_energy": "Zn 85%, As 15%", "motion": "stretches Zn–As"}, {"frequency_cm-1": 186, "symmetry": "B2", "relative_intensity": null, "raman_active": true, "kinetic_energy": "As 100%", "motion": "stretches Zn–As"}, {"frequency_cm-1": 194, "symmetry": "A2 (∥ c)", "relative_intensity": 100, "raman_active": false, "kinetic_energy": "As 55%, Zn 45%", "motion": "stretches Zn–As"}, {"frequency_cm-1": 195, "symmetry": "E (⊥ c)", "relative_intensity": 74, "raman_active": true, "kinetic_energy": "As 84%, Zn 16%", "motion": "stretches Zn–As"}, {"frequency_cm-1": 229, "symmetry": "A1", "relative_intensity": null, "raman_active": true, "kinetic_energy": "As 100%", "motion": "stretches As–As"}, {"frequency_cm-1": 248, "symmetry": "E (⊥ c)", "relative_intensity": 12, "raman_active": true, "kinetic_energy": "As 98%", "motion": "stretches As–As"}, {"frequency_cm-1": 267, "symmetry": "B2", "relative_intensity": null, "raman_active": true, "kinetic_energy": "As 100%", "motion": "stretches As–As"}]}, "ground_state": {"method": "r²SCAN", "program": "dft", "energy_above_hull_meV_per_atom": 82, "magnetic_order": "none"}, "notes_on_the_results": {"notes": ["By symmetry, the optical modes are A1 + 2B1 + 2B2, seen in Raman spectra alone; 2A2, seen in infrared spectra alone; and 4E, seen in both Raman and infrared spectra.", "The Born charges, as means over directions and each element's atoms, are 2.44 for Zn and −1.22 for As. A line's dipole needn't follow from the mean Born charges, since their principal values run from 0.91 to 3.50 for Zn and from −2.36 to −0.63 for As.", "The remaining notes are on the crystal's structure and ground state.", "The crystal lies 82 meV per atom above another structure of this formula, a measured one (COD 2106677) in space group P2_1/c.", "At its size, the gap in r²SCAN is typically 20 to 40% too narrow, by our tests, and can be under half the real one."]}, "run_times": {"this_property": ["r²SCAN DFPT Γ-point phonons, permittivity and Born charges with their ground state (6 atoms, 160 k-points, 360-point k-mesh for the density and further k-points of its own for the field's response): 3.0 min on 16 vCPUs (Intel Xeon)."]}}